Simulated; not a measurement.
{"formula": "NbFeOsAl", "space_group": "F-43m", "property": "effective masses", "method": {"name": "r²SCAN without spin–orbit coupling or phonons, as the bare bands' conductivity masses, averaged over each edge's carriers at 300 K", "program": "The DFT code and BoltzTraP2 26.3.1", "known_error": "We have no test on the edges of a gap that may lie between d levels, whose masses depend strongly on the functional."}, "notes": ["The distance to the next band is the least at one k-point, among the states within 0.1 eV of the edge.", "Spin–orbit coupling on its heavy atoms can change the masses markedly.", "The remaining notes are on the crystal's structure and ground state.", "r²SCAN puts the magnetic metals Cr, Fe and Co too low in energy beside many of their compounds, so one that has been made can seem unstable, most of all where that element is among its competing phases.", "In an intermetallic compound, boride, carbide or silicide of a transition metal, the gap in r²SCAN can be too wide as well as too narrow."], "caution": "Some of these results are doubtful; see the notes after them.", "values": {"electron_mass_mₑ": 0.24, "electron_density_of_states_mass_mₑ": 0.49, "effective_density_of_conduction_states_at_300_K_per_cm3": 8.7e+18, "conduction_bottom_at": "X", "distance_to_the_next_conduction_band_eV": 0.54, "hole_mass_mₑ": 0.6, "hole_density_of_states_mass_mₑ": 1.2, "effective_density_of_valence_states_at_300_K_per_cm3": 3.2e+19, "valence_top_at": "Γ", "distance_to_the_next_valence_band_eV": 0.0}, "structure": {"cell": {"a": 6.063}, "sites": [["Nb", "4a", 0, 0, 0], ["Fe", "4c", 0.25, 0.25, 0.25], ["Os", "4d", 0.75, 0.75, 0.75], ["Al", "4b", 0.5, 0.5, 0.5]], "relaxed_in": "r²SCAN", "starting_structure": "a calculated one from the Open Quantum Materials Database"}, "ground_state": {"method": "r²SCAN", "program": "dft", "energy_above_hull_meV_per_atom": 14, "magnetic_order": "none"}, "notes_on_the_results": {"notes": ["Three bands meet at the valence top, to within 5 meV.", "The gap of these bands, 0.12 eV, is well under HSE06's with spin–orbit coupling, 0.85, but HSE06 can overstate the gaps of such compounds, so either may be the nearer."]}, "run_times": {"this_property": ["r²SCAN single point with band energies, 6 runs (4 atoms, 7×7×7 k-mesh): from 7 s (bands at 76 k-points) to 18 s (bands at 320 k-points) on 4 vCPUs (Intel Xeon), summing to 64 s.", "BoltzTraP2, band interpolation and Boltzmann transport (4 atoms, 4 bands, 255 irreducible k-points): 22 s on 4 vCPUs (AMD EPYC).", "Together these used 5.7 vCPU-minutes."]}}